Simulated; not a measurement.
{"formula": "Tl2AlPu3O12", "space_group": "C2/m", "property": "electric field gradients and quadrupole couplings", "method": {"name": "r²SCAN+U (U = 1 eV on Pu)", "program": "dft", "known_error": "In our tests on 74 crystals, none a known magnet or with a U, 83 quadrupole couplings lay typically 10% from the measured ones, but small ones can be far off, and in four salts with nearly degenerate d orbitals Fe's Mössbauer splittings were mostly 1.6 to 3 times too large."}, "notes": ["The gradients are for atoms at rest. Vzz is the tensor's principal value of largest size. A coupling is the size of eQVzz/h, for the isotope's tabulated quadrupole moment Q (Stone, IAEA, INDC(NDS)-0833, 2021). A site's number counts its element's sites in the structure's order.", "Spin–orbit coupling is left out, which can move the gradients at and beside Tl and Pu. In our tests it moved some heavy elements' by next to nothing, and Bi's in Bi₂Se₃ by over half.", "We haven't compared a gradient at Tl with measurement, so the known error doesn't cover it.", "The gradients are those of the magnetic state, whose order, uneven filling of the orbitals or slight distortion can give a site a gradient or an asymmetry that the structure's symmetry forbids. Where it makes a site's atoms differ, the largest is given. An NQR line leaves out the hyperfine field of that order, which would split it.", "The remaining notes are on the crystal's structure and ground state.", "With spin–orbit coupling a gap in r²SCAN+U is usually too narrow, so it needn't be nearer the real one than the gap without.", "r²SCAN+U can choose the wrong magnetic order, or give one to a crystal that really has none.", "With a U, an order of the f orbitals can distort a crystal far more than it really does."], "caution": "Some of these results are doubtful; see the notes after them.", "values": {"sites": {"Tl": {"Vzz_1e21_V_per_m2": -7.97, "asymmetry": 0.15}, "Al": {"Vzz_1e21_V_per_m2": 2.14, "asymmetry": 0.02, "Vzz_axis": "towards a neighbouring O", "isotope": "27Al", "quadrupole_coupling_size_MHz": 7.58, "highest_NQR_line_MHz": 2.27}, "Pu1": {"Vzz_1e21_V_per_m2": null}, "Pu2": {"Vzz_1e21_V_per_m2": null}, "O1": {"Vzz_1e21_V_per_m2": 4.72, "asymmetry": 0.23, "isotope": "17O", "quadrupole_coupling_size_MHz": 2.92, "highest_NQR_line_MHz": 0.868}, "O2": {"Vzz_1e21_V_per_m2": -2.59, "asymmetry": 0.67, "isotope": "17O", "quadrupole_coupling_size_MHz": 1.6, "highest_NQR_line_MHz": 0.448}, "O3": {"Vzz_1e21_V_per_m2": 5.16, "asymmetry": 0.7, "isotope": "17O", "quadrupole_coupling_size_MHz": 3.19, "highest_NQR_line_MHz": 0.887}, "O4": {"Vzz_1e21_V_per_m2": 5.99, "asymmetry": 0.51, "isotope": "17O", "quadrupole_coupling_size_MHz": 3.71, "highest_NQR_line_MHz": 1.06}}}, "structure": {"cell": {"a": 12.146, "b": 7.774, "c": 7.173, "beta": 125.68}, "sites": [["Tl", "4i", 0.3692, 0, 0.6013], ["Al", "2a", 0, 0, 0], ["Pu", "2c", 0, 0, 0.5], ["Pu", "4e", 0.25, 0.25, 0], ["O", "4i", 0.0675, 0, 0.324], ["O", "4i", 0.225, 0, 0.84], ["O", "8j", 0.097, 0.2962, 0.7053], ["O", "8j", 0.1314, 0.1712, 0.0843]], "relaxed_in": "r²SCAN+U (U = 1 eV on Pu)", "starting_structure": "a calculated one from the Alexandria database"}, "ground_state": {"method": "r²SCAN+U", "program": "dft", "energy_above_hull_meV_per_atom": 202, "magnetic_order": "antiferromagnetic"}, "notes_on_the_results": {"notes": ["In 10²¹ V/m², Vzz comes out as −43.9 (asymmetry 0.67) at Pu1 and +82.2 (asymmetry 0.52) at Pu2. That isn't given as a value, since the f shell may be partly filled, and this calculation can't be relied on for which of its orbitals are filled.", "By Löwdin's projections, Al's p orbital along the axis of Vzz holds 0.41 electrons, and the two across it 0.42 each on average. These counts move charge from anions to cations, so they compare only between sites with like neighbours, and to about 0.03 electron. In our tests an imbalance of under 0.2 electron followed the gradient poorly.", "The remaining notes are on the crystal's structure and ground state.", "The crystal's relaxation began in space group R-3m with 18 atoms in the primitive cell, and didn't keep that symmetry.", "The ground state's moments on plutonium are the spins alone, without the orbital moments that spin–orbit coupling brings. The real moments on plutonium, and their order, may be quite different, or they may vanish.", "The electrons with a U may settle in several states, and this is the lowest that a search found in this cell.", "The ground state's band edges weren't searched for again with spin–orbit coupling, so its gap with that may be too wide."]}, "run_times": {"this_property": ["r²SCAN+U single point with electric field gradients (36 atoms, 72 k-points, spin-polarised): 60 s on 16 vCPUs (Intel Xeon).", "r²SCAN+U single point (36 atoms, 72 k-points, spin-polarised): 1.9 min on 16 vCPUs (Intel Xeon).", "Together these used 46 vCPU-minutes."]}}